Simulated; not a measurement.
{"formula": "Ti5Rh2In4", "space_group": "Pbam", "property": "electric field gradients and quadrupole couplings", "method": {"name": "r²SCAN", "program": "dft", "known_error": "In our tests on 74 crystals, 83 quadrupole couplings of various elements lay typically 10% from the measured ones, and within 25% four times in five, though small ones can be far off."}, "notes": ["The gradients are for atoms at rest. Vzz is the tensor's principal value of largest size. A coupling is the size of eQVzz/h, for the isotope's tabulated quadrupole moment Q (Stone, IAEA, INDC(NDS)-0833, 2021). A site's number counts its element's sites in the structure's order.", "Spin–orbit coupling is left out, which can move the gradients at and beside In. In our tests it moved some heavy elements' by next to nothing, and Bi's in Bi₂Se₃ by over half."], "caution": "Some of these results are doubtful; see the notes after them.", "structure": {"cell": {"a": 7.307, "b": 17.003, "c": 3.152}, "sites": [["Ti", "2a", 0, 0, 0], ["Ti", "4g", 0.1535, 0.4196, 0], ["Ti", "4g", 0.2238, 0.7224, 0], ["Rh", "4h", 0.0667, 0.3074, 0.5], ["In", "4h", 0.0475, 0.8511, 0.5], ["In", "4h", 0.1876, 0.5652, 0.5]], "relaxed_in": "r²SCAN", "starting_structure": "a guess, made by putting other elements into another crystal's structure, and relaxing or resizing it with learned potentials"}, "values": {"sites": {"Ti1": {"Vzz_1e21_V_per_m2": 4.37, "asymmetry": 0.67, "isotope": "49Ti", "quadrupole_coupling_size_MHz": 26.1, "highest_NQR_line_MHz": 5.32}, "Ti2": {"Vzz_1e21_V_per_m2": -2.23, "asymmetry": 0.67, "isotope": "49Ti", "quadrupole_coupling_size_MHz": 13.3, "highest_NQR_line_MHz": 2.72}, "Ti3": {"Vzz_1e21_V_per_m2": 5.06, "asymmetry": 0.18, "isotope": "49Ti", "quadrupole_coupling_size_MHz": 30.2, "highest_NQR_line_MHz": 6.45}, "Rh": {"Vzz_1e21_V_per_m2": 8.14, "asymmetry": 0.49}, "In1": {"Vzz_1e21_V_per_m2": -9.53, "asymmetry": 0.85, "Vzz_axis": "towards a neighbouring Rh", "isotope": "115In", "quadrupole_coupling_size_MHz": 178, "highest_NQR_line_MHz": 27.8}, "In2": {"Vzz_1e21_V_per_m2": -11.3, "asymmetry": 0.01, "Vzz_axis": "towards a neighbouring Rh", "isotope": "115In", "quadrupole_coupling_size_MHz": 211, "highest_NQR_line_MHz": 35.1}}}, "ground_state": {"method": "r²SCAN", "program": "dft", "energy_above_hull_meV_per_atom": 0, "magnetic_order": "none"}, "notes_on_the_results": {"notes": ["By Löwdin's projections, In1's p orbital along the axis of Vzz holds 0.98 electrons, and the two across it 0.80 each on average; In2's p orbital along the axis of Vzz holds 0.99 electrons, and the two across it 0.79 each on average. These counts move charge from anions to cations, so they compare only between sites with like neighbours, and to about 0.03 electron. In our tests an imbalance of under 0.2 electron followed the gradient poorly.", "At Ti1, Ti2, Ti3 and Rh, a coarser mesh of k-points may change the gradient by up to a quarter, or by 0.04 × 10²¹ V/m² where it is small.", "Where the asymmetry is near 1, Vzz's sign and axis say little."]}, "run_times": {"this_property": ["r²SCAN single point with electric field gradients, 2 runs (22 atoms): 28 s (220 k-points) and 33 s (480 k-points) on 16 vCPUs (AMD EPYC).", "r²SCAN single point (22 atoms, 220 k-points): 62 s on 16 vCPUs (Intel Xeon).", "Together these used 33 vCPU-minutes."]}}